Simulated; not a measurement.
{"formula": "YCuOS", "space_group": "Pmmn", "property": "effective masses", "method": {"name": "r²SCAN without spin–orbit coupling or phonons, as the bare bands' conductivity masses, averaged over each edge's carriers at 300 K", "program": "The DFT code and BoltzTraP2 26.3.1", "known_error": "In our tests against HSE06 with spin–orbit coupling, r²SCAN's mean masses were 8% off for the electrons of 12 semiconductors and 13% off for the holes of nine, which were mostly too light."}, "notes": ["A carrier's mass is the harmonic mean over directions.", "The distance to the next band is the least at one k-point, among the states within 0.1 eV of the edge.", "Values are capped at 50 mₑ. A heavier mass is only rough, and the interpolation's noise can make it far too light.", "The remaining notes are on the crystal's structure and ground state.", "r²SCAN puts Cu's and Ag's filled d levels too high, so such a compound's gap is typically 0.6 to 1.1 eV too narrow, and can close."], "caution": "The crystal's structure or ground state is in some doubt; see the notes after the results.", "values": {"electron_mass_mₑ": 0.32, "electron_masses_by_direction_mₑ": {"along b": 0.23, "along c": 0.37, "along a": 0.41}, "electron_density_of_states_mass_mₑ": 0.32, "effective_density_of_conduction_states_at_300_K_per_cm3": 4.6e+18, "conduction_bottom_at": "Γ", "distance_to_the_next_conduction_band_eV": 0.35, "hole_mass_mₑ": 1.3, "hole_masses_by_direction_mₑ": {"along b": 0.47, "along a": 6.3, "along c": "over 50"}, "hole_density_of_states_mass_mₑ": 3.5, "effective_density_of_valence_states_at_300_K_per_cm3": 1.7e+20, "valence_top_at": "Γ", "distance_to_the_next_valence_band_eV": 0.23}, "structure": {"origin_choice": 2, "cell": {"a": 3.808, "b": 4.079, "c": 8.82}, "sites": [["Y", "2a", 0.25, 0.25, 0.1214], ["Cu", "2a", 0.25, 0.25, 0.5133], ["O", "2b", 0.25, 0.75, 0.0264], ["S", "2b", 0.25, 0.75, 0.6502]], "relaxed_in": "r²SCAN", "starting_structure": "a calculated one from the Alexandria database"}, "ground_state": {"method": "r²SCAN", "program": "dft", "energy_above_hull_meV_per_atom": 71, "magnetic_order": "none"}, "notes_on_the_results": {"notes": ["Holes, whose edge lies at Γ: 0.47 mₑ along b, 6.35 along a and 170 along c, with a harmonic mean of 1.32. Their density-of-states mass, with all bands and valleys, is 3.54 mₑ. At the edge's own wavevector, the next band lies 0.32 eV lower. Among the states within 0.1 eV of the edge, that vertical distance falls to about 0.23 eV.", "The remaining notes are on the crystal's structure and ground state.", "Another structure of this formula, one built by analogy with a form of LaCuOS, in space group P4/nmm, lies 35 meV per atom below the crystal."]}, "run_times": {"this_property": ["r²SCAN single point with band energies, 2 runs (8 atoms, 64 k-points): 12 s (bands at 82 k-points) and 16 s (bands at 158 k-points) on 4 vCPUs (AMD EPYC).", "r²SCAN single point with band energies, 4 runs (8 atoms, 64 k-points): from 6 s (bands at 251 k-points) to 9 s (bands at 320 k-points) on 16 vCPUs (AMD EPYC), summing to 29 s.", "BoltzTraP2, band interpolation and Boltzmann transport (8 atoms, 4 bands, 709 irreducible k-points): 24 s on 4 vCPUs (AMD EPYC).", "Together these used 11 vCPU-minutes."]}}